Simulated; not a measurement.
{"formula": "BeSnAs2", "space_group": "I-42d", "property": "lattice thermal conductivity", "of": {"temperature_K": 300}, "method": {"name": "the phonons' Boltzmann equation with three-phonon, four-phonon and isotope scattering, and wave-like tunnelling between branches, on forces from r²SCAN", "program": "The DFT code, phono3py 4.13 and FourPhonon 1.3, with our own scripts for the force constants", "known_error": "In our test of r²SCAN near 300 K on 44 crystals that are bonded in three dimensions, it lay typically 13% above single crystals' measured values and 50% above polycrystals', and one in ten was off by a factor of 2."}, "notes": ["The crystal is taken as perfectly ordered, and any mixing of its elements on one kind of site, as in a solid solution, would usually lower the conductivity, and greatly if their masses differ widely.", "The conductivity is a mean over directions, for the perfect lattice as it is at 0 K, whether or not that survives to this temperature.", "The force constants were fitted to the forces in 140 randomly displaced supercells, with Born charges found by perturbation theory with r²SCAN.", "The strongest bonds set the cubic forces' share, which says little of a loosely held atom.", "The carriers' medians are weighted by the heat that each mode carries, and that of the free path needn't be the product of the other two. These medians follow whichever modes still carry the heat, so more scattering can raise them.", "Branches are counted from the lowest at each wavevector.", "The phonons' mesh has 1,210 wavevectors, and a listed mode's share of the heat is that of all its equivalent wavevectors together. The modes nearest Γ also stand for the longer waves that the mesh misses, so their shares, and those of the lowest frequencies, depend on the mesh.", "The grains' walls are taken to scatter every phonon. The values by axis within one grain have the bulk crystal's tunnelling.", "Wavevectors q are in the reciprocal axes of the conventional cell.", "The values leave out spin–orbit coupling.", "The remaining notes are on the crystal's structure and ground state.", "With spin–orbit coupling a gap in r²SCAN is usually too narrow, so it needn't be nearer the real one than the gap without."], "structure": {"cell": {"a": 5.613, "c": 11.295}, "sites": [["Be", "4a", 0, 0, 0], ["Sn", "4b", 0, 0, 0.5], ["As", "8d", 0.1974, 0.25, 0.125]], "relaxed_in": "r²SCAN", "starting_structure": "a calculated one from the Materials Project"}, "values": {"conductivity_W_per_m_K": 26, "conductivity_by_axis_W_per_m_K": {"a": 27, "b": 27, "c": 24}, "isotopically_pure_conductivity_W_per_m_K": 28, "conductivity_in_100_nm_grains_W_per_m_K": 8.8, "conductivity_by_axis_within_one_100_nm_grain_W_per_m_K": {"a": 9.3, "b": 9.3, "c": 7.6}, "frequency_below_which_heat_is_carried_in_100_nm_grains_cm-1": {"50%": 74, "90%": 175}, "percent_of_heat_by_the_lowest_three_branches_in_100_nm_grains": 54, "lattice_thermal_diffusivity_mm2_per_s": 16, "isochoric_heat_capacity_MJ_per_m3_K": 1.63, "heat_carriers": {"median_free_path_nm": 230, "median_speed_km_per_s": 2.4, "median_lifetime_ps": 94, "percent_of_heat_capacity_that_carries_half_the_heat": 0.94}, "frequency_below_which_heat_is_carried_cm-1": {"50%": 49, "90%": 123}, "percent_of_heat_by_frequency_cm-1": {"0 to 20": 16, "20 to 40": 28, "40 to 60": 21, "60 to 80": 17, "80 to 100": 7, "100 to 120": 2, "120 to 140": 3, "140 to 160": 3, "160 to 180": 2, "over 180": 3}, "percent_of_heat_by_branch": {"1": 32, "2": 20, "3": 27, "4": 4, "5": 3, "6": 2, "7 to 24": 11}, "modes_that_carry_the_most_heat": [{"branch": 3, "at": "q = (1/11, 0, 0)", "equivalent_wavevectors": 4, "frequency_cm-1": 25, "speed_km_per_s": 4.6, "lifetime_ps": 720, "percent_of_heat": 8.0}, {"branch": 1, "at": "q = (1/11, 0, 1/5)", "equivalent_wavevectors": 8, "frequency_cm-1": 20, "speed_km_per_s": 2.4, "lifetime_ps": 1200, "percent_of_heat": 6.8}, {"branch": 1, "at": "q = (1/11, 1/11, 0)", "equivalent_wavevectors": 4, "frequency_cm-1": 18, "speed_km_per_s": 2.4, "lifetime_ps": 1400, "percent_of_heat": 3.5}, {"branch": 3, "at": "q = (0, 0, 1/5)", "equivalent_wavevectors": 2, "frequency_cm-1": 27, "speed_km_per_s": 4.5, "lifetime_ps": 550, "percent_of_heat": 3.4}, {"branch": 2, "at": "q = (1/11, 0, 0)", "equivalent_wavevectors": 4, "frequency_cm-1": 18, "speed_km_per_s": 3.2, "lifetime_ps": 440, "percent_of_heat": 2.4}, {"branch": 3, "at": "q = (1/11, 0, 1/5)", "equivalent_wavevectors": 8, "frequency_cm-1": 40, "speed_km_per_s": 4.7, "lifetime_ps": 98, "percent_of_heat": 2.0}, {"branch": 1, "at": "q = (1/11, 0, 0)", "equivalent_wavevectors": 4, "frequency_cm-1": 17, "speed_km_per_s": 3.2, "lifetime_ps": 300, "percent_of_heat": 1.6}, {"branch": 1, "at": "q = (1/11, 1/11, 1/5)", "equivalent_wavevectors": 8, "frequency_cm-1": 25, "speed_km_per_s": 2.5, "lifetime_ps": 280, "percent_of_heat": 1.5}], "heat_capacity_weighted_anharmonic_linewidth_percent_of_frequency": 0.27, "cubic_forces_at_classical_thermal_displacements_percent_of_harmonic": 16, "four_phonon_percent_of_heat_carrying_phonons_scattering": 8, "tunnelling_percent_of_conductivity": 0}, "ground_state": {"method": "r²SCAN", "program": "dft", "energy_above_hull_meV_per_atom": 0, "magnetic_order": "none"}, "notes_on_the_results": {"notes": ["The conductivity would be 10% higher without four-phonon scattering, and 1% lower in the relaxation-time approximation.", "Our own correction for the longest sound waves, which phono3py's mesh samples poorly, gives 13% of the conductivity.", "By the fitted force constants, the lowest optical mode at Γ is 83 cm⁻¹, moving the atoms mostly perpendicular to c, with 58% of its kinetic energy on Sn and 41% on As; and the lowest mode of the waves that double the cell, at q = (1/2, 1/2, 0), is 61 cm⁻¹, with 57% of its kinetic energy on Sn and 42% on As.", "A separate calculation of its harmonic spectrum, by frozen waves, found no imaginary mode at its own wavevectors.", "The remaining notes are on the crystal's structure and ground state.", "At its size, the gap in r²SCAN is typically 20 to 40% too narrow, by our tests, and can be under half the real one."]}, "run_times": {"this_property": ["Drawing of randomly displaced supercells: 1 s on 4 vCPUs (Intel Xeon).", "r²SCAN single point, 54 runs: from 8 s (40 atoms, 9 k-points) to 19 s (24 atoms, 32 k-points) on 16 vCPUs (AMD EPYC), summing to 10 min.", "r²SCAN single point, 90 runs: from 15 s (24 atoms, 12 k-points) to 40 s (32 atoms, 12 k-points) on 4 vCPUs (AMD EPYC), summing to 34 min.", "r²SCAN DFPT permittivity and Born charges with their ground state (8 atoms, 147 k-points, 8×8×8 k-mesh for the density and further k-points of its own for the field's response): 7.1 min on 4 vCPUs (Intel Xeon Platinum 8488C).", "phono3py and FourPhonon, phonon Boltzmann transport with three-phonon scattering and randomly sampled four-phonon processes, after a fit of force constants to given forces (8 atoms, 1,210 three-phonon q-points): 2.7 min on 16 vCPUs (Intel Xeon).", "Together these used 6.2 vCPU-hours."]}}